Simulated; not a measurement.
{"material": "amorphous AlN", "defect": "interstitial Cu", "method": "These results are calculated by density functional theory, in the hybrid HSE06 unless a key names another functional. The film is modelled by 6 periodic cells, with no surface, which were chosen from 12 for a low energy and a wide gap. First the learned potential PET-MAD-S 1.6 quenched them from the melt at about 100 K/ps, with springs to keep hot anions from pairing. r²SCAN then aged each by keeping whichever of over 100 local disturbances lowered it, and r²SCAN+rVV10 relaxed it to zero stress. Plain r²SCAN then relaxed its atoms once more. Each site is a random hollow of a cell. The film only relaxes about the defect, and isn't melted or annealed with it, so an impurity that was there during growth may be bonded otherwise. The search can move the defect by a bond or more, and to another place at each charge. Our plane-wave PAW DFT code relaxed each charge at fixed volume and spin, first in r²SCAN (500 eV) from distorted starts and from the neighbouring charges' structures, and then in HSE06 (450 eV) from the best of those, and at some sites also from the bond that two holes make in the cell with nothing added, at the k-point (¼, ¼, ¼), with Γ too for the band edges. Spin–orbit coupling and zero-point motion are left out. Charged cells have Kumagai and Oba's correction, and vertical levels that of Gake et al., both in our own code, with the film's dielectric constants from perturbation theory in r²SCAN, at Γ in one to three of its cells. A carrier that is trapped away from the defect gets a point charge of its own, even in a neutral cell. Where such a neutral has one pair and no spin, the defect's point charge is shifted by the dipole of the ions' moves. With a distant carrier the correction is rough, and can be off by more than the error stated below.", "known_error": "In our tests, mostly on vacancies, H and main-group guests in oxides and nitrides, a site's thermodynamic level in HSE06 moved by 0.05 eV in VASP at the same structures (root mean square), by 0.2 in a cell four times as large, and by 0.2 with 60% more starts, which moved a mean of six sites by 0.1. Most hardly moved, and a few by 1 eV or more. Those starts moved HSE06's vertical levels by 0.4 eV, and formation energies in both HSE06 and r²SCAN by 0.2, apart from two sites in Si₃N₄. Where we compared them, HSE06's gaps of such cells lay from about 1.5 eV under measured ones (SiO₂ and AlN) to about 1 over (Nb₂O₅), so whether a level near an edge is in a real film's gap isn't settled.", "check_against_measurements": "We found no measured level of an identified defect in an amorphous nitride. In HSE06, eleven vertical levels in amorphous oxides were 0.9 eV from measured absorption, photoemission and detrapping energies (root mean square), which misses our bar of 0.6, though an absorption also has the attraction that these leave out. The error in a change was 1.2 eV, against 2.1 for predicting none. HSE06's thermodynamic levels in two silicate glasses failed against redox potentials in melts: under 80% of pairs were in order, and changes were worse than predicting none. A melt compensates each charge and these cells don't, and the errors follow the defect's charge, by about 1 eV for each unit.", "definitions": "A level is the Fermi level at which two relaxed charges are equal in energy, whatever barrier lies between them. A vertical level keeps the atoms of its first charge, and has no attraction between electron and hole. Each method's edges are its own highest filled and lowest empty levels of the same cell with nothing added. They can be tail states, and they and the film's own traps can lie on the miscoordinated atoms that a fast quench leaves. U is the level at which a charge gains an electron less that at which it loses one. It is given only at sites where every carrier is on or beside the defect, and the spin on the Cu changes in both steps with no bond between anions made or broken, so its mean needn't be the difference of the mean levels. A carrier counts as spread if under about half of it lies in a sphere of 15 atoms' volume. So small a cell can't hold a shallow, hydrogen-like state. A state with no unpaired electron is spin-restricted. Each method has its own state of each charge, which is the lowest that it found before any correction, except that one with a spread carrier has to be 0.7 eV lower to count, and one with a carrier trapped elsewhere 0.5 eV. Charges that weren't tried can be lower, as the film itself can trap further carriers. A bond is any contact within 0.45 Å of the covalent radii's sum that no third atom bridges at over 80°. But two cations, or two anions, that have two N or O neighbours in common count as bonded only if they share a filled orbital near the gap. Formation energies have the Fermi level at the method's own valence edge, and exchange atoms with fcc Cu. They leave out what the glass itself gained, where undoing the defect shows a gain. If the Cu held all the change, its formal valence would be the charge.", "charges_tried": ["+3", "+2", "+1", "0", "−1"], "sites": 6, "levels": [{"charges": "+3/+2", "above_valence_edge_in_hse06_ev": null, "below_conduction_edge_in_hse06_ev": null, "above_valence_edge_by_site_in_hse06_ev": [0.18, -0.09, 0.02, 0.77, null, 0.08], "above_valence_edge_where_all_carriers_are_on_or_beside_the_defect_in_hse06_ev": {"mean": 0.34, "standard_deviation": 0.61, "sites": 2}, "above_valence_edge_in_r2scan_ev": null, "notes_on_hse06": ["At 3 of the 6 sites a carrier lies mainly on the film's atoms beyond the defect's first neighbours at charge +3, in a trap that the film has anyway or that the defect made.", "At 1 of the 6 sites it lies below the valence edge, so charge +3 is at best metastable.", "At 1 of the 6 sites there is no value, as our model of point charges can't reliably place the carriers of charge +3."]}, {"charges": "+2/+1", "above_valence_edge_in_hse06_ev": {"mean": 0.44, "standard_deviation": 0.41, "sites": 6}, "below_conduction_edge_in_hse06_ev": {"mean": 3.08, "standard_deviation": 0.43, "sites": 6}, "above_valence_edge_by_site_in_hse06_ev": [0.39, 1.25, 0.18, 0.17, 0.23, 0.39], "above_valence_edge_where_all_carriers_are_on_or_beside_the_defect_in_hse06_ev": {"mean": 0.48, "standard_deviation": 0.45, "sites": 5}, "above_valence_edge_in_r2scan_ev": {"mean": -0.02, "standard_deviation": 0.4, "sites": 6}, "notes_on_hse06": ["At 1 of the 6 sites the spin changes on the atoms beside the Cu, and hardly on the Cu itself.", "At 1 of the 6 sites a carrier lies mainly on the film's atoms beyond the defect's first neighbours at charge +2, in a trap that the film has anyway or that the defect made."]}, {"charges": "+1/0", "above_valence_edge_in_hse06_ev": {"mean": 2.96, "standard_deviation": 0.36, "sites": 6}, "below_conduction_edge_in_hse06_ev": {"mean": 0.56, "standard_deviation": 0.28, "sites": 6}, "above_valence_edge_by_site_in_hse06_ev": [3.34, 2.97, 3.04, 3.3, 2.63, 2.45], "above_valence_edge_where_all_carriers_are_on_or_beside_the_defect_in_hse06_ev": {"mean": 3.01, "standard_deviation": 0.41, "sites": 4}, "above_valence_edge_in_r2scan_ev": {"mean": 2.27, "standard_deviation": 0.33, "sites": 6}, "notes_on_hse06": ["At 2 of the 6 sites a carrier lies mainly on the film's atoms beyond the defect's first neighbours at charge 0, in a trap that the film has anyway or that the defect made.", "At 1 of the 6 sites the spin changes on the atoms beside the Cu, and hardly on the Cu itself."]}, {"charges": "0/−1", "above_valence_edge_in_hse06_ev": {"mean": 2.79, "standard_deviation": 0.38, "sites": 6}, "below_conduction_edge_in_hse06_ev": {"mean": 0.73, "standard_deviation": 0.39, "sites": 6}, "above_valence_edge_by_site_in_hse06_ev": [2.79, 2.83, 2.77, 3.11, 3.13, 2.09], "above_valence_edge_where_all_carriers_are_on_or_beside_the_defect_in_hse06_ev": {"mean": 2.71, "standard_deviation": 0.43, "sites": 4}, "above_valence_edge_in_r2scan_ev": {"mean": 2.16, "standard_deviation": 0.34, "sites": 6}, "notes_on_hse06": ["At 1 of the 6 sites the spin changes on the atoms beside the Cu, and hardly on the Cu itself.", "At 1 of the 6 sites a carrier lies mainly on the film's atoms beyond the defect's first neighbours at charge 0 and −1, in a trap that the film has anyway or that the defect made.", "At 1 of the 6 sites a carrier lies mainly on the film's atoms beyond the defect's first neighbours at charge 0, in a trap that the film has anyway or that the defect made."]}, {"charges": "+3/+1", "above_valence_edge_in_hse06_ev": null, "below_conduction_edge_in_hse06_ev": null, "above_valence_edge_by_site_in_hse06_ev": [0.29, 0.58, 0.1, 0.47, null, 0.23], "above_valence_edge_where_all_carriers_are_on_or_beside_the_defect_in_hse06_ev": {"mean": 0.52, "standard_deviation": 0.08, "sites": 2}, "above_valence_edge_in_r2scan_ev": null, "notes_on_hse06": ["At 3 of the 6 sites a carrier lies mainly on the film's atoms beyond the defect's first neighbours at charge +3, in a trap that the film has anyway or that the defect made.", "At 1 of the 6 sites there is no value, as our model of point charges can't reliably place the carriers of charge +3."]}, {"charges": "+1/−1", "above_valence_edge_in_hse06_ev": {"mean": 2.87, "standard_deviation": 0.32, "sites": 6}, "below_conduction_edge_in_hse06_ev": {"mean": 0.65, "standard_deviation": 0.28, "sites": 6}, "above_valence_edge_by_site_in_hse06_ev": [3.07, 2.9, 2.91, 3.21, 2.88, 2.27], "above_valence_edge_where_all_carriers_are_on_or_beside_the_defect_in_hse06_ev": {"mean": 2.86, "standard_deviation": 0.36, "sites": 5}, "above_valence_edge_in_r2scan_ev": {"mean": 2.22, "standard_deviation": 0.29, "sites": 6}, "notes_on_hse06": ["At 1 of the 6 sites a carrier lies mainly on the film's atoms beyond the defect's first neighbours at charge −1, in a trap that the film has anyway or that the defect made."]}], "vertical_levels": [{"from_charge": "+3", "to_charge": "+2", "above_valence_edge_in_hse06_ev": {"mean": 0.59, "sites": 1}, "below_conduction_edge_in_hse06_ev": {"mean": 2.9, "sites": 1}, "above_valence_edge_by_site_in_hse06_ev": [null, 0.59, null, null, null, null], "notes_on_hse06": ["At 5 of the 6 sites there is no value, as a carrier lay away from the defect, the orbital nearest the gap wasn't the defect's, the changed state wasn't found on it, a calculation failed, or a relaxed state is in doubt. Any mean leaves such sites out."]}, {"from_charge": "+2", "to_charge": "+3", "above_valence_edge_in_hse06_ev": {"mean": -0.86, "sites": 1}, "below_conduction_edge_in_hse06_ev": {"mean": 4.35, "sites": 1}, "above_valence_edge_by_site_in_hse06_ev": [null, -0.86, null, null, null, null], "notes_on_hse06": ["At 5 of the 6 sites there is no value, as a carrier lay away from the defect, the orbital nearest the gap wasn't the defect's, the changed state wasn't found on it, a calculation failed, or a relaxed state is in doubt. Any mean leaves such sites out.", "At 1 of the 6 sites it lies within the valence band."]}, {"from_charge": "+2", "to_charge": "+1", "above_valence_edge_in_hse06_ev": {"mean": 1.36, "standard_deviation": 0.48, "sites": 5}, "below_conduction_edge_in_hse06_ev": {"mean": 2.18, "standard_deviation": 0.53, "sites": 5}, "above_valence_edge_by_site_in_hse06_ev": [1.17, 2.2, 1.0, 1.1, null, 1.35], "notes_on_hse06": ["At 1 of the 6 sites there is no value, as a carrier lay away from the defect, the orbital nearest the gap wasn't the defect's, the changed state wasn't found on it, or a calculation failed. Any mean leaves such sites out."]}, {"from_charge": "+1", "to_charge": "+2", "above_valence_edge_in_hse06_ev": {"mean": -0.42, "standard_deviation": 0.43, "sites": 5}, "below_conduction_edge_in_hse06_ev": {"mean": 3.96, "standard_deviation": 0.46, "sites": 5}, "above_valence_edge_by_site_in_hse06_ev": [-0.38, 0.3, -0.64, -0.8, null, -0.55], "notes_on_hse06": ["At 4 of the 6 sites it lies within the valence band.", "At 1 of the 6 sites there is no value, as a carrier lay away from the defect, the orbital nearest the gap wasn't the defect's, the changed state wasn't found on it, or a calculation failed. Any mean leaves such sites out."]}, {"from_charge": "+1", "to_charge": "0", "above_valence_edge_in_hse06_ev": {"mean": 3.57, "sites": 1}, "below_conduction_edge_in_hse06_ev": {"mean": -0.1, "sites": 1}, "above_valence_edge_by_site_in_hse06_ev": [null, null, null, null, null, 3.57], "notes_on_hse06": ["At 5 of the 6 sites there is no value, as a carrier lay away from the defect, the orbital nearest the gap wasn't the defect's, the changed state wasn't found on it, or a calculation failed. Any mean leaves such sites out.", "At 1 of the 6 sites it lies within the conduction band."]}, {"from_charge": "0", "to_charge": "+1", "above_valence_edge_in_hse06_ev": {"mean": 1.66, "standard_deviation": 0.65, "sites": 4}, "below_conduction_edge_in_hse06_ev": {"mean": 1.91, "standard_deviation": 0.56, "sites": 4}, "above_valence_edge_by_site_in_hse06_ev": [2.16, 1.55, null, 2.15, null, 0.78], "notes_on_hse06": ["At 2 of the 6 sites there is no value, as a carrier lay away from the defect, the orbital nearest the gap wasn't the defect's, the changed state wasn't found on it, or a calculation failed. Any mean leaves such sites out."]}, {"from_charge": "0", "to_charge": "−1", "above_valence_edge_in_hse06_ev": {"mean": 3.65, "standard_deviation": 0.6, "sites": 3}, "below_conduction_edge_in_hse06_ev": {"mean": -0.09, "standard_deviation": 0.5, "sites": 3}, "above_valence_edge_by_site_in_hse06_ev": [4.19, 3.76, null, null, null, 2.99], "notes_on_hse06": ["At 2 of the 6 sites it lies within the conduction band.", "At 3 of the 6 sites there is no value, as a carrier lay away from the defect, the orbital nearest the gap wasn't the defect's, the changed state wasn't found on it, or a calculation failed. Any mean leaves such sites out."]}, {"from_charge": "−1", "to_charge": "0", "above_valence_edge_in_hse06_ev": {"mean": 1.51, "standard_deviation": 0.5, "sites": 5}, "below_conduction_edge_in_hse06_ev": {"mean": 2.02, "standard_deviation": 0.45, "sites": 5}, "above_valence_edge_by_site_in_hse06_ev": [1.52, 1.86, null, 2.13, 0.89, 1.17], "notes_on_hse06": ["At 1 of the 6 sites there is no value, as a carrier lay away from the defect, the orbital nearest the gap wasn't the defect's, the changed state wasn't found on it, or a calculation failed. Any mean leaves such sites out."]}], "u_by_charge_in_hse06_ev": {"+2": {"mean": 1.35, "sites": 1}, "+1": {"mean": 2.3, "standard_deviation": 0.74, "sites": 3}, "0": {"mean": -0.23, "standard_deviation": 0.11, "sites": 3}}, "states_in_hse06": [{"charge": "+3", "sites_by_where_its_carriers_lie": {"some trapped elsewhere in the film": 4, "on or beside the defect": 2}, "sites_where_it_is_the_lowest_of_the_charges_tried_somewhere_in_the_gap": 4, "sites_where_the_lowest_charge_is_unknown_as_one_has_no_energy": 1, "sites_by_unpaired_electrons": {"0": 4, "2": 2}, "sites_by_element_with_most_spin": {"N": 2}, "sites_with_a_new_bond_between_anions": {"N–N": 3}, "the_guests_spin_and_bonds_are_of": "the 2 of these sites with no carrier elsewhere", "bonds_of_the_added_Cu": {"N": {"mean_number": 3.5, "mean_length_angstrom": 2.04}, "Al": {"mean_number": 0.5, "mean_length_angstrom": 2.57}}, "formation_energy_in_r2scan_ev": null}, {"charge": "+2", "sites_by_where_its_carriers_lie": {"on or beside the defect": 5, "some trapped elsewhere in the film": 1}, "sites_where_it_is_the_lowest_of_the_charges_tried_somewhere_in_the_gap": 4, "sites_where_the_lowest_charge_is_unknown_as_one_has_no_energy": 1, "sites_by_unpaired_electrons": {"1": 6}, "sites_by_element_with_most_spin": {"Cu": 4, "N": 2}, "the_guests_spin_and_bonds_are_of": "the 5 of these sites with no carrier elsewhere", "spin_on_the_added_Cu_where_the_state_has_unpaired_electrons": {"mean": 0.44, "standard_deviation": 0.17, "sites": 5}, "bonds_of_the_added_Cu": {"N": {"mean_number": 3.4, "mean_length_angstrom": 2.04}, "Al": {"mean_number": 1.0, "mean_length_angstrom": 2.56}}, "formation_energy_in_r2scan_ev": {"mean": 0.97, "standard_deviation": 0.68, "sites": 6}}, {"charge": "+1", "sites_by_where_its_carriers_lie": {"on or beside the defect": 6}, "sites_where_it_is_the_lowest_of_the_charges_tried_somewhere_in_the_gap": 5, "sites_where_the_lowest_charge_is_unknown_as_one_has_no_energy": 1, "sites_by_unpaired_electrons": {"0": 6}, "bonds_of_the_added_Cu": {"N": {"mean_number": 2.8, "mean_length_angstrom": 2.1}, "Al": {"mean_number": 1.8, "mean_length_angstrom": 2.49}}, "formation_energy_in_r2scan_ev": {"mean": 0.95, "standard_deviation": 0.49, "sites": 6}}, {"charge": "0", "sites_by_where_its_carriers_lie": {"on or beside the defect": 4, "some trapped elsewhere in the film": 2}, "sites_where_it_is_the_lowest_of_the_charges_tried_somewhere_in_the_gap": 0, "sites_where_the_lowest_charge_is_unknown_as_one_has_no_energy": 1, "sites_by_unpaired_electrons": {"1": 6}, "sites_by_element_with_most_spin": {"Al": 3, "Cu": 3}, "the_guests_spin_and_bonds_are_of": "the 4 of these sites with no carrier elsewhere", "spin_on_the_added_Cu_where_the_state_has_unpaired_electrons": {"mean": 0.26, "standard_deviation": 0.08, "sites": 4}, "bonds_of_the_added_Cu": {"N": {"mean_number": 2.5, "mean_length_angstrom": 2.11}, "Al": {"mean_number": 2.2, "mean_length_angstrom": 2.46}}, "formation_energy_in_r2scan_ev": {"mean": 3.22, "standard_deviation": 0.3, "sites": 6}}, {"charge": "−1", "sites_by_where_its_carriers_lie": {"on or beside the defect": 5, "some trapped elsewhere in the film": 1}, "sites_where_it_is_the_lowest_of_the_charges_tried_somewhere_in_the_gap": 5, "sites_where_the_lowest_charge_is_unknown_as_one_has_no_energy": 1, "sites_by_unpaired_electrons": {"0": 6}, "the_guests_spin_and_bonds_are_of": "the 5 of these sites with no carrier elsewhere", "bonds_of_the_added_Cu": {"Al": {"mean_number": 3.8, "mean_length_angstrom": 2.48}, "N": {"mean_number": 1.6, "mean_length_angstrom": 2.13}}, "formation_energy_in_r2scan_ev": {"mean": 5.38, "standard_deviation": 0.55, "sites": 6}}], "film": {"cells": 6, "atoms_in_a_cell": {"Al": 54, "N": 54}, "atoms_of_all_its_cells_by_number_of_bonds_in_r2scan": {"Al": {"3": 6, "4": 301, "5": 17}, "N": {"3": 14, "4": 291, "5": 19}}, "density_in_r2scan_rvv10_g_per_cm3": 3.12, "static_dielectric_constant_in_r2scan": 9.81, "electronic_dielectric_constant_in_r2scan": 4.37, "gap_in_hse06_ev": 3.52, "gap_in_r2scan_ev": 2.77, "cells_found_to_trap_one_hole_stably_with_nothing_added_in_hse06": "6 of 6", "level_of_that_hole_above_valence_edge_in_hse06_ev": {"mean": 0.6, "standard_deviation": 0.09, "sites": 6}, "cells_found_to_trap_one_electron_stably_with_nothing_added_in_hse06": "5 of 6", "level_of_that_electron_above_valence_edge_in_hse06_ev": {"mean": 3.32, "standard_deviation": 0.23, "sites": 6}}, "run_times": ["a batch of r²SCAN relaxations in our DFT code, 192 runs (108 to 109 atoms): 9 to 521 s each on 16 vCPUs (AMD EPYC).", "a batch of r²SCAN single points in our DFT code, 6 runs (108 atoms): 7 to 10 s each on 16 vCPUs (AMD EPYC).", "a batch of HSE06 relaxations in our DFT code, 46 runs (108 to 109 atoms): 36 to 754 s each on 16 vCPUs (AMD EPYC).", "a batch of HSE06 single points in our DFT code, 12 runs (108 to 109 atoms): 16 to 580 s each on 16 vCPUs (AMD EPYC).", "a further HSE06 relaxation in our DFT code, 6 runs (109 atoms): 75 to 391 s each on 16 vCPUs (AMD EPYC, Intel Xeon).", "a further r²SCAN relaxation in our DFT code, 3 runs (109 atoms): 15 to 51 s each on 16 vCPUs (Intel Xeon)."]}